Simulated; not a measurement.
{"formula": "La3CoIn3Ge2", "space_group": "P-62m", "property": "electric field gradients and quadrupole couplings", "method": {"name": "r²SCAN", "program": "dft", "known_error": "In our tests on 74 crystals, none a known magnet or with a U, 83 quadrupole couplings lay typically 10% from the measured ones, but small ones can be far off, and in four salts with nearly degenerate d orbitals Fe's Mössbauer splittings were mostly 1.6 to 3 times too large."}, "notes": ["The gradients are for atoms at rest. Vzz is the tensor's principal value of largest size. A coupling is the size of eQVzz/h, for the isotope's tabulated quadrupole moment Q (Stone, IAEA, INDC(NDS)-0833, 2021).", "Spin–orbit coupling is left out, which can move the gradients at and beside In. In our tests it moved some heavy elements' by next to nothing, and Bi's in Bi₂Se₃ by over half.", "The gradients are those of the magnetic state, whose order, uneven filling of the orbitals or slight distortion can give a site a gradient or an asymmetry that the structure's symmetry forbids. Where it makes a site's atoms differ, the largest is given. An NQR line leaves out the hyperfine field of that order, which would split it.", "The remaining notes are on the crystal's structure and ground state.", "r²SCAN puts the magnetic metals Cr, Fe and Co too low in energy beside many of their compounds, so one that has been made can seem unstable, most of all where that element is among its competing phases.", "r²SCAN can give a metal moments that are too large, or that the real one lacks, and can choose the wrong order."], "caution": "Some of these results are doubtful; see the notes after them.", "values": {"sites": {"La": {"Vzz_1e21_V_per_m2": -3.71, "asymmetry": 0.73, "isotope": "139La", "quadrupole_coupling_size_MHz": 18.5, "highest_NQR_line_MHz": 3.73}, "Co": {"Vzz_1e21_V_per_m2": 6.38, "asymmetry": 0.0, "isotope": "59Co", "quadrupole_coupling_size_MHz": 64.8, "highest_NQR_line_MHz": 13.9}, "In": {"Vzz_1e21_V_per_m2": -12.7, "asymmetry": 0.03, "Vzz_axis": "along c", "isotope": "115In", "quadrupole_coupling_size_MHz": 236, "highest_NQR_line_MHz": 39.4}, "Ge": {"Vzz_1e21_V_per_m2": -12.4, "asymmetry": 0.0, "isotope": "73Ge", "quadrupole_coupling_size_MHz": 58.6, "highest_NQR_line_MHz": 9.77}}}, "structure": {"cell": {"a": 7.553, "c": 4.447}, "sites": [["La", "3f", 0.3998, 0, 0], ["Co", "1a", 0, 0, 0], ["In", "3g", 0.7654, 0, 0.5], ["Ge", "2d", "1/3", "2/3", 0.5]], "relaxed_in": "r²SCAN", "starting_structure": "a calculated one from the Alexandria database"}, "ground_state": {"method": "r²SCAN", "program": "dft", "energy_above_hull_meV_per_atom": 27, "magnetic_order": "antiferromagnetic"}, "notes_on_the_results": {"notes": ["By Löwdin's projections, In's p orbital along the axis of Vzz holds 0.87 electrons, and the two across it 0.64 each on average. These counts move charge from anions to cations, so they compare only between sites with like neighbours, and to about 0.03 electron. In our tests such counts followed large changes of a gradient, but not always those of about 10%.", "At La, Co and Ge, a coarser mesh of k-points may change the gradient by up to a quarter, or by 0.04 × 10²¹ V/m² where it is small."]}, "run_times": {"this_property": ["r²SCAN single point with electric field gradients, 2 runs (18 atoms, spin-polarised): 75 s (294 k-points) and 79 s (567 k-points) on 16 vCPUs (AMD EPYC).", "r²SCAN single point (18 atoms, 294 k-points, spin-polarised): 83 s on 16 vCPUs (AMD EPYC).", "Together these used 63 vCPU-minutes."]}}